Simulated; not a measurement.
{"what": "The passage of one Au atom through graphene with a single C vacancy, at 4% biaxial tension.", "series": ["Metals through graphene with a single C vacancy, at 4% biaxial tension (the metal changes)", "Au through graphene with a single C vacancy, under biaxial tension (the strain changes)"], "method": "Plane-wave PAW DFT in our DFT code, with a smooth cutoff about 420 eV, Gaussian smearing of 0.05 eV, a dipole correction and a search for lower electronic states at each minimum and top. Structures, and every value that names no other method, are from r²SCAN+rVV10 on a shifted 2×2 k-mesh, at its own lattice constant. The values of HSE06+rVV10, rev-vdW-DF2, RPBE are single points at those structures, and not their own minima or saddles. HSE06's rVV10 has our DFT code's own fitted damping. RPBE has no dispersion. Each value under energies includes the change that r²SCAN+rVV10 gave on a shifted 4×4 k-mesh. The periodic cell is neutral, with one guest, and the sheet free-standing, with no substrate, metal film or field. Energies are static, with no zero-point or thermal terms, and with collinear spin and no spin–orbit coupling.", "search": "The learned potential PET-MAD-S 1.6 proposed the structures: it dropped the atom on up to ten spots of each face (or of one, where they're alike) and put it at 16 random places in the sheet, all within 2.3 Å of the defect's middle, and relaxed 7 ways through, of which 1 had its minima relaxed in DFT. The minima and tops given here were then relaxed in r²SCAN+rVV10, with every atom free and the cell fixed, the tops by a climbing elastic band. The atom was also dropped into the widest channel in r²SCAN+rVV10 itself. The path is the lowest over all those hops, which may be joined through copies by symmetry. Hops that looked far lower than the highest weren't climbed. No path was tried on which the atom stays behind in place of one of the sheet's, so a lower route may exist.", "lab_check": "The barriers are unchecked, as we found no measured one for a metal's passage through a known opening. Against related measurements, mostly on supported sheets or bulk crystals, r²SCAN+rVV10 missed two of our marks. Taking a top under the free atom's energy plus 0.3 eV as passable, it gave 4 of 5 reported outcomes (3 of them inferred with DFT's help), but not the only one that was blocked, Au at bilayer silica. For K on graphene it gave a binding 46% (0.46 eV) stronger, and a height just over 7% lower, than those on graphite, against marks of 25% and 7%. It met our marks on 6 bond lengths in graphene's holes (1.2% off on average; 4 are EXAFS fits of N-doped carbon powders) and on adatoms' sites and magnetism (5 of 6 right, but not Co's site).", "known_errors": "The search can miss a lower path or minimum. A second one, with other random starts and twice the effort, moved 5 of 58 random cases' barriers by over 0.1 eV: one down by 0.4 eV (53%), and four up by 8 to 14%. Another learned potential led DFT to a barrier over 0.1 eV lower in 2 of 27 (by 4 to 5%), and to such a deeper minimum in 1 of 28 (by 7% of its binding). Cells about twice as large moved 10 barriers by 0.05 eV on average (1.5% of their mean, but 45% of the smallest), and their binding energies by up to 7%, though the cases that depend most on the k-mesh weren't among them. In 4 cases VASP, on the same structures, differed by up to 0.02 eV in the barrier (at most 8%) and up to 0.13 eV in the binding energy (29% of that one).", "definitions": "A minimum counts if the guest has pulled none of the sheet's atoms from its place and lies within 3.1 Å of the defect's axis, or else only where no other was found. A landing is the lowest such one that an atom dropped from that side relaxed into, which can lie within the sheet, or at which the proposed paths stopped at over 0.5 Å from the middle on that side, if the way from there has the same top. A barrier is the path's top over that landing, so it leaves out the energy to get away again afterwards. The binding energy is the free atom's and the empty sheet's, less that of the deepest minimum that counts, which needn't lie on the path. A height is over the sheet's middle plane, as that lies about the atom. The solid metal is fcc Au.", "empty_sheet": {"cell": "C71", "unstrained_lattice_constant_A": 2.455, "faces_are_alike": true, "widest_straight_channel_radius_to_the_nuclei_A": 1.65, "buckling_A": 0.0, "cell_moment_muB": {"r²SCAN+rVV10": 2.0, "HSE06+rVV10": 2.0, "rev-vdW-DF2": 2.0, "RPBE": 2.0}, "work_function_of_the_upper_face_eV": 4.64, "about": "This is the lowest form that was found from starts near the plain cut. One whose atoms have hopped to other sites could be lower.", "largest_move_as_the_opening_relaxed_A": 0.21}, "free_atom_moment_muB": {"r²SCAN+rVV10": 1.0, "HSE06+rVV10": 1.0, "rev-vdW-DF2": 1.0, "RPBE": 1.0}, "outcome": "In r²SCAN+rVV10 the opening holds the atom 3.0 eV more tightly than the perfect sheet does, so getting away costs more than passing.", "energies": {"barrier_from_above_eV": {"r²SCAN+rVV10": 1.23, "HSE06+rVV10": 1.14, "rev-vdW-DF2": 1.35, "RPBE": 1.53}, "binding_energy_eV": {"r²SCAN+rVV10": 3.63, "HSE06+rVV10": 3.54, "rev-vdW-DF2": 3.6, "RPBE": 2.64}, "top_over_the_free_atom_eV": {"r²SCAN+rVV10": -2.4, "HSE06+rVV10": -2.4, "rev-vdW-DF2": -2.25, "RPBE": -1.11}, "deepest_minimum_over_the_solid_metal_eV": {"r²SCAN+rVV10": 0.19}, "top_over_the_solid_metal_eV": {"r²SCAN+rVV10": 1.41}, "deepest_minimum_over_an_adatom_on_the_perfect_sheet_eV": {"r²SCAN+rVV10": -3.03, "HSE06+rVV10": -3.16, "rev-vdW-DF2": -3.15, "RPBE": -2.8}, "top_over_an_adatom_on_the_perfect_sheet_eV": {"r²SCAN+rVV10": -1.81, "HSE06+rVV10": -2.02, "rev-vdW-DF2": -1.8, "RPBE": -1.27}}, "agreement": {"barrier_from_above": "The 4 functionals span 0.39 eV (32% of r²SCAN+rVV10's value), and agree on the sign.", "binding_energy": "The 4 functionals span 0.99 eV (27% of r²SCAN+rVV10's value), and agree on the sign.", "top_over_the_free_atom": "The 4 functionals span 1.29 eV (54% of r²SCAN+rVV10's value), and agree on the sign."}, "rates": {"about": "log₁₀ of the passages a second of an atom at the upper landing, by Arrhenius's law with an assumed, and not calculated, attempt frequency of 10¹³ per second. It leaves out getting away on the far side, and the atom's leaving by easier ways.", "at_100_C": {"r²SCAN+rVV10": -3.6, "HSE06+rVV10": -2.4, "rev-vdW-DF2": -5.2, "RPBE": -7.7, "spread_in_decades": 5.3}, "at_400_C": {"r²SCAN+rVV10": 3.8, "HSE06+rVV10": 4.5, "rev-vdW-DF2": 2.9, "RPBE": 1.5, "spread_in_decades": 2.9}}, "landing_from_above": {"height_A": 1.17, "nearest_neighbours_A": {"C": [1.99, 2.04, 2.04]}, "guest_hirshfeld_moment_muB": 0.35, "guest_bader_charge_e": 0.33, "largest_move_of_a_sheet_atom_A": 0.24, "cell_moment_muB": {"r²SCAN+rVV10": 1.0, "HSE06+rVV10": 1.0, "rev-vdW-DF2": 1.0, "RPBE": 1.0}, "work_function_of_the_upper_face_eV": 4.35}, "top_of_the_path": {"height_A": -0.0, "nearest_neighbours_A": {"C": [1.88, 1.88, 1.9]}, "guest_hirshfeld_moment_muB": 0.17, "guest_bader_charge_e": 0.43, "largest_move_of_a_sheet_atom_A": 0.51, "cell_moment_muB": {"r²SCAN+rVV10": 1.0, "HSE06+rVV10": 1.0, "rev-vdW-DF2": 1.0, "RPBE": 1.0}, "work_function_of_the_upper_face_eV": 4.56, "energy_of_bending_the_sheet_alone_eV": 1.56}, "path": {"about": "From above to below, in r²SCAN+rVV10, without the finer mesh. Energies count from the landing from above, and the images' include the smearing's entropy.", "steps": [{"minimum_eV": 0.0, "height_A": 1.17, "nearest_neighbours_A": {"C": [1.99, 2.04, 2.04]}}, {"hop": "climbed", "top_eV": 1.23, "images_height_A": [1.17, 0.84, -0.0, -0.88, -1.17], "images_eV": [0.0, 0.37, 1.23, 0.32, 0.0], "images_cell_moment_muB": [1.0, 1.0, 1.0, 1.0, 1.0]}, {"minimum_eV": 0.0, "height_A": -1.17, "nearest_neighbours_A": {"C": [1.99, 2.04, 2.04]}}], "crosses_this_far_from_the_axis_A": 0.2}, "structures": {"about": "Cartesian positions in Å, from r²SCAN+rVV10, of the guest and of 24 of the sheet's atoms about its way.", "cell": [[15.318, 0.0, 0.0], [-7.659, 13.265, 0.0], [0.0, 0.0, 14.0]], "empty": ["C 1.42 -0.82 0.00", "C -1.27 2.25 0.00", "C 0.03 1.68 0.00", "C -1.28 3.72 0.00", "C 1.29 -2.23 0.00", "C 2.57 -2.97 0.00", "C 2.57 0.00 0.00", "C 3.85 -0.74 0.00", "C 1.30 2.27 0.00", "C 2.57 1.50 0.00", "C 0.00 4.45 0.00", "C 1.30 3.74 0.00", "C 3.84 -2.22 0.00", "C 3.83 2.22 0.00", "C -3.86 -0.76 0.00", "C -3.85 -2.23 0.00", "C -2.59 -2.99 0.00", "C -2.58 -0.03 0.00", "C -1.44 -0.87 0.00", "C -3.82 2.20 0.00", "C -2.55 1.47 0.00", "C 0.00 -4.43 0.00", "C -1.32 -2.26 0.00", "C -0.01 -2.98 0.00"], "landing_from_above": ["Au -0.03 -0.01 1.28", "C 1.49 -0.89 0.22", "C -1.31 2.31 0.07", "C -0.03 1.74 0.22", "C -1.30 3.76 -0.01", "C 1.34 -2.29 0.07", "C 2.60 -3.01 -0.01", "C 2.62 -0.03 0.09", "C 3.88 -0.76 0.00", "C 1.29 2.28 0.09", "C 2.56 1.48 0.07", "C 0.00 4.46 -0.01", "C 1.29 3.74 0.00", "C 3.86 -2.24 -0.01", "C 3.83 2.21 0.01", "C -3.88 -0.74 0.01", "C -3.85 -2.22 0.00", "C -2.58 -2.99 0.01", "C -2.62 0.00 0.07", "C -1.47 -0.85 0.20", "C -3.84 2.22 0.00", "C -2.58 1.50 0.05", "C 0.00 -4.44 0.00", "C -1.31 -2.27 0.08", "C 0.01 -2.99 0.05"], "top_of_the_path": ["Au 0.00 -0.17 0.00", "C 1.69 -0.87 0.42", "C -1.32 2.28 -0.05", "C 0.00 1.73 0.00", "C -1.30 3.74 -0.02", "C 1.40 -2.27 0.17", "C 2.64 -3.00 0.06", "C 2.76 -0.02 0.20", "C 3.98 -0.76 0.07", "C 1.32 2.28 0.05", "C 2.62 1.49 0.12", "C 0.00 4.45 0.00", "C 1.30 3.74 0.02", "C 3.91 -2.24 0.05", "C 3.86 2.22 0.05", "C -3.98 -0.76 -0.07", "C -3.91 -2.24 -0.05", "C -2.64 -3.01 -0.06", "C -2.76 -0.02 -0.20", "C -1.69 -0.87 -0.43", "C -3.86 2.22 -0.05", "C -2.62 1.49 -0.12", "C 0.00 -4.40 0.00", "C -1.40 -2.27 -0.17", "C 0.00 -2.94 0.00"]}, "run_times": ["relaxation with r²SCAN+rVV10 in our DFT code (2 atoms): 4 s on 8 vCPUs (AMD EPYC).", "starting structures, relaxed by the learned potential PET-MAD-S 1.6 (71 atoms): 55 s on 4 vCPUs (AMD EPYC).", "r²SCAN+rVV10 relaxations in our DFT code, with searches for lower electronic states, 17 runs (71 to 72 atoms): 135 to 329 s each on 16 vCPUs (AMD EPYC, Intel Xeon).", "a search for resting places and paths, by the learned potential PET-MAD-S 1.6 (72 atoms): 270 s on 8 vCPUs (AMD EPYC).", "r²SCAN+rVV10 climbing elastic band in our DFT code, with a search for lower electronic states at its top (72 atoms): 695 s on 16 vCPUs (AMD EPYC).", "single points in our DFT code, with searches for lower electronic states, by r²SCAN+rVV10, rev-vdW-DF2, RPBE, 4 runs (1 to 72 atoms): 47 to 2,057 s each on 16 vCPUs (AMD EPYC, Intel Xeon).", "HSE06+rVV10 single point in our DFT code, started from r²SCAN+rVV10's, with searches for lower electronic states, 3 runs (71 to 72 atoms): 35 to 56 s each on one H100.", "single points in our DFT code, with searches for lower electronic states, by r²SCAN+rVV10 (71 atoms): 471 s on 16 vCPUs (Intel Xeon).", "HSE06+rVV10 single point in our DFT code, started from r²SCAN+rVV10's, with searches for lower electronic states (1 atoms): 10 s on one H200.", "r²SCAN+rVV10 relaxation of the solid metal in our DFT code (1 atoms): 17 s on 8 vCPUs (AMD EPYC)."]}